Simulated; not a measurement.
{"formula": "MgNi3Zn2", "space_group": "P4/mmm", "property": "orbital make-up of the electronic states", "method": {"name": "r²SCAN, with Löwdin's projections of the states", "program": "our DFT code", "known_error": "In our tests on 61 crystals, our DFT code and VASP agreed within 0.05 eV on a centre and 1 point on a share nine times in ten, but another choice of orbitals often changes a share by 10 to 60% of itself, and typically moves a centre by 0.1 eV, or by 0.3 for an early metal's d and 0.7 for a metal's p."}, "notes": ["Our DFT code projects the states on free atoms' orbitals, made orthogonal by Löwdin's method, and our own script averages over energy, so counts and shares are approximate.", "A shell's centre is the mean energy of the middle 80% of its filled states, over all its element's atoms, and its marks are the means around their 10% and 90% points. Its count includes its share of the bonds, so a formally empty shell has one too.", "In our tests against measurement (in arXiv:1505.05245 and arXiv:2007.11150), r²SCAN put the d states of Zn and Cd 1.6 to 3.2 eV too high.", "Energies are from the Fermi level, and states are counted down to −12 eV, or −17 for Zn 3d. A shell may have gaps between its marks, so its centre is a mean and needn't be a level. Weight in a distant band can pull a mark far out, and the centre too.", "Densities of states are of both spins, and are converged to about 5%, except beside narrow peaks and in dips. Those at the Fermi level are averaged over about 0.1 eV, so beside a steep edge they take in its tail."], "caution": "Some of these results are doubtful; see the notes after them.", "structure": {"cell": {"a": 2.788, "c": 9.463}, "sites": [["Mg", "1a", 0, 0, 0], ["Ni", "1d", 0.5, 0.5, 0.5], ["Ni", "2h", 0.5, 0.5, 0.187], ["Zn", "2g", 0, 0, 0.341]], "relaxed_in": "r²SCAN", "starting_structure": "a calculated one from the Alexandria database"}, "values": {"filled_shells": {"Ni 3d": {"electrons_per_atom": 9.1, "centre_eV": -1.74, "lower_mark_eV": -3.1, "upper_mark_eV": -0.9}, "Zn 3d": {"electrons_per_atom": 10.0, "centre_eV": -7.38, "lower_mark_eV": -7.8, "upper_mark_eV": -6.7}}, "states_at_the_fermi_level_per_eV_per_atom": 0.29, "mean_states_per_eV_per_atom_in_ranges_from_the_fermi_level": {"−1.5 to 0 eV": 1.4, "−0.3 to 0 eV": 0.29, "0 to 0.3 eV": 0.38, "0 to 1.5 eV": 0.35}, "shares_at_the_fermi_level_percent": {"Ni 3d": 53, "Zn 3d": 1, "the rest": 45}, "states_at_the_fermi_level_per_eV_per_atom_of_its_element": {"Ni 3d": 0.31, "Zn 3d": 0.01}}, "ground_state": {"method": "r²SCAN", "program": "our DFT code", "energy_above_hull_meV_per_atom": 36, "magnetic_order": "none"}, "notes_on_the_results": {"notes": ["Within 1.5 eV of the Fermi level the density of states, per eV and atom and averaged over about 0.1 eV, is highest (3.76) at −1.15 eV. It stays above half of that from −1.93 to −0.98 eV, which reaches beyond those 1.5 eV. Within 1.5 eV of the Fermi level it is lowest (0.27) at the upper end of that range.", "The rest of the states lies in shells that aren't named, such as most elements' outer s, or in no orbital, as between the atoms. At the Fermi level it is so large that the named shells are a poor description. Most metals' empty p shells aren't projected on, so their neighbours' counts and shares take in part of that weight."]}, "run_times": {"this_property": ["Our DFT code, r²SCAN single point with density of states (6 atoms, 676 k-points, 3,703-point k-mesh for the density of states): 26 s on 4 vCPUs (AMD EPYC)."]}}